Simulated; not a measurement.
{"formula": "AlSCl", "space_group": "C2/m", "property": "relaxed structure and formation energy", "method": {"name": "r²SCAN+rVV10", "program": "dft", "known_error": "On crystals of molecules or chains in our tests, it missed measured formation enthalpies by 0.07 eV per atom and volumes by 3% on average. Its competing phases and elements may have used any of our builds. Put on one zero, their energies agreed within 0.13 meV per atom in nine of ten, but about one magnetic run in fifty ended in another state."}, "notes": ["The hull is built from a list of measured and predicted phases of these elements, in the same method. Most of those were relaxed by a learned potential and then loosely by DFT, which in a few left the potential's cell as it was.", "The formation energy is relative to fcc Al, orthorhombic S₈ and Cl₂ molecules.", "The gap in r²SCAN+rVV10 is typically 20 to 30% too narrow, by our tests."], "structure": {"cell": {"a": 13.65, "b": 3.652, "c": 6.458, "beta": 118.11}, "sites": [["Al", "4i", 0.173, 0, 0.0444], ["S", "4i", 0.3645, 0, 0.1934], ["Cl", "4i", 0.1165, 0, 0.2957]], "relaxed_in": "r²SCAN+rVV10", "before_relaxation": {"source": "a calculated one from the Open Quantum Materials Database", "space_group": "C2/m", "cell": {"a": 14.197, "b": 3.675, "c": 6.883, "beta": 112.25}, "sites": [["Al", "4i", 0.1756, 0, 0.0468], ["S", "4i", 0.3528, 0, 0.1695], ["Cl", "4i", 0.1108, 0, 0.275]]}}, "values": {"formation_energy_eV_per_atom": -1.505, "energy_above_hull_meV_per_atom": 20, "cohesive_energy_eV_per_atom": 4.22, "band_gap_eV": 4.3, "gap_is_direct": false, "least_direct_gap_eV": 4.41, "density_g_per_cm3": 2.21, "volume_Å3_per_atom": 23.66, "magnetic_order": "none", "dimensions_of_bonding": 1, "is_polar": false, "nearest_neighbours_Å": {"Al–Cl": 2.1, "Al–S": 2.28}, "neighbours": {"Al": "1 Cl at 2.10 Å and 3 S (2 at 2.28 and 1 at 2.32 Å) [AlClS₃ tetrahedron, angles 98 to 118°]", "S": "3 Al (2 at 2.28 and 1 at 2.32 Å)", "Cl": "1 Al at 2.10 Å"}, "shortest_distances_of_other_pairs_Å": {"Al–Al": 3.04}, "lowest_mixture_of_other_formulas": [{"formula": "Al2S3", "space_group": "I4_1/amd", "share_of_atoms": 0.556, "formation_energy_eV_per_atom": -1.26, "structure_is_from": "the Materials Project"}, {"formula": "AlCl3", "space_group": "C2/m", "share_of_atoms": 0.444, "formation_energy_eV_per_atom": -1.856, "structure_is_from": "the Materials Project"}], "energy_above_that_mixture_meV_per_atom": 20}, "measured": ["Measured on AlSCl (orthorhombic): density 1.87 g/cm³."], "notes_on_the_results": {"notes": ["DFT reaches this structure both by itself and after a learned potential has taken the relaxation's first steps. No distortion of lower symmetry was looked for, except any that an order of spins or orbitals brings, so the crystal may be unstable against one.", "Through its 3 S and 1 Cl, Al shares edges with 2 Al, and corners with 2 Al (Al–S–Al 106°).", "The strongest bonds, judged by their lengths, form chains, and the shortest contact between those is Al–Cl at 3.50 Å.", "Another structure of this formula, one from OQMD in space group Pnnm, lies 3 meV per atom below the crystal, which counts as a tie, and its volume is about 2% larger.", "No moments survive from a start with parallel spins.", "The band gap is indirect, from a point near k = (0, 0.13, 0) to the zone-boundary point k = (1, 0, 0). The least direct gap lies at Γ. Here k is in the reciprocal axes of the conventional cell."]}, "run_times": {"relaxation_and_ground_state": ["The learned potential PET-MAD, first guess at the structure, which DFT may not use (6 atoms): 14 s on 4 vCPUs (AMD EPYC).", "r²SCAN+rVV10 single point, 2 runs (6 atoms, 60 k-points, spin-polarised): 6 s each on 4 vCPUs (Intel Xeon).", "r²SCAN+rVV10 relaxation, 3 runs (6 atoms): from 12 s (60 k-points, 8 steps) to 18 s (36 k-points, 7 steps) on 4 vCPUs (Intel Xeon), summing to 43 s.", "r²SCAN+rVV10 relaxation (6 atoms, 288 k-points, 2 steps): 12 s on 16 vCPUs (Intel Xeon).", "r²SCAN+rVV10 single point with band energies, 2 runs (6 atoms, 64 k-points): 5 s (bands at 19 k-points) and 9 s (bands at 113 k-points) on 4 vCPUs (Intel Xeon).", "Together these used 8.7 vCPU-minutes."]}}